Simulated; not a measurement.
{"formula": "BiMnS2Br", "space_group": "C2/m", "property": "electronic permittivity and Born charges", "method": {"name": "HSE06 perturbation theory, with the ions held, on the structure from r²SCAN, in its magnetic order and averaged over that order's domains", "program": "dft", "known_error": "In our tests of HSE06 on 15 magnetic insulators, beside four in which it gave no value or didn't finish, the electronic permittivity was typically 6% from the measured one, and no crystal's mean error was much over 10%, except in two compounds of Eu, whose values were 20 and 51% too high."}, "notes": ["The indices and the reflectance, at normal incidence, hold well below the gap and above the vibrations, and the polarisability is by Clausius and Mossotti's relation. A single permittivity is a mean over directions, and the single index and the reflectance follow from the mean electronic permittivity. The principal indices are listed lowest first, and the birefringence is their spread.", "Tensors have x along a and y in the plane of a and b, and a Born tensor is that of the atom at its site's listed position, with a row for each direction of the field. An element's sites are numbered in the structure's order.", "The structure's stability wasn't tested in HSE06.", "The values leave out spin–orbit coupling.", "The remaining notes are on the crystal's structure and ground state.", "Without spin–orbit coupling, the gap in r²SCAN of a compound of Pb, Bi or Po can be far wider than the real one, as it is in PbTe and Bi₂Te₃.", "With spin–orbit coupling a gap in r²SCAN is usually too narrow, so it needn't be nearer the real one than the gap without.", "r²SCAN can choose the wrong magnetic order, or give one to a crystal that really has none."], "caution": "Some of these results are doubtful; see the notes after them.", "structure": {"cell": {"a": 12.711, "b": 3.938, "c": 9.492, "beta": 91.71}, "sites": [["Bi", "4i", 0.287, 0, 0.1975], ["Mn", "2a", 0, 0, 0], ["Mn", "2c", 0, 0, 0.5], ["S", "4i", 0.0709, 0, 0.7552], ["S", "4i", 0.3629, 0, 0.9462], ["Br", "4i", 0.3652, 0, 0.5633]], "relaxed_in": "r²SCAN", "starting_structure": "a calculated one from the Materials Project"}, "values": {"electronic_permittivity": 7.26, "refractive_index": 2.69, "principal_refractive_indices": [2.493, 2.688, 2.888], "birefringence": 0.395, "reflectance_below_the_gap": 0.21, "electronic_polarisability_Å3_per_formula_unit": 19.2, "electronic_permittivity_tensor": [[6.87, 0, 0.48], [0, 8.34, 0], [0.48, 0, 6.57]], "born_charges_e": [{"site": "Bi", "mean": 4.21, "tensor": [[3.27, 0, 0.51], [0, 5.72, 0], [0.53, 0, 3.63]]}, {"site": "Mn1", "mean": 2.7, "tensor": [[3.73, 0, -0.8], [0, 2.93, 0], [-0.45, 0, 1.44]]}, {"site": "Mn2", "mean": 2.84, "tensor": [[2.6, 0, 0.92], [0, 2.65, 0], [0.16, 0, 3.26]]}, {"site": "S1", "mean": -2.54, "tensor": [[-2.13, 0, -0.3], [0, -3.47, 0], [-0.59, 0, -2.03]]}, {"site": "S2", "mean": -2.66, "tensor": [[-2.69, 0, -0.52], [0, -3.23, 0], [-0.19, 0, -2.05]]}, {"site": "Br", "mean": -1.77, "tensor": [[-1.61, 0, 0.24], [0, -1.81, 0], [0.4, 0, -1.9]]}]}, "ground_state": {"method": "r²SCAN", "program": "dft", "energy_above_hull_meV_per_atom": 0, "magnetic_order": "antiferromagnetic"}, "notes_on_the_results": {"notes": ["Those differ slightly, which adds to the error of any difference between the runs, and can by itself fail a check.", "The field's first k-mesh was too coarse, so HSE06's response is from a finer one."]}, "run_times": {"this_property": ["HSE06 single point (20 atoms, 12 k-points, spin-polarised): 39 s on 16 vCPUs (AMD EPYC).", "HSE06 DFPT permittivity and Born charges with their ground state (20 atoms, 12 k-points, spin-polarised): 32 min on 32 vCPUs (AMD EPYC).", "PBEsol+U single point (20 atoms, 24 k-points, spin-polarised): 20 s on 4 vCPUs (AMD EPYC).", "PBEsol+U single point (20 atoms, 80 k-points, spin-polarised): 18 s on 16 vCPUs (AMD EPYC).", "PBEsol+U single point with band energies, 2 runs (20 atoms, 80 k-points, spin-polarised): 25 s (bands at 30 k-points) and 49 s (bands at 109 k-points) on 16 vCPUs (AMD EPYC).", "PBEsol+U DFPT permittivity and Born charges with their ground state (20 atoms, 12 k-points, spin-polarised): 1.9 min on 16 vCPUs (AMD EPYC).", "PBEsol+U DFPT permittivity and Born charges with their ground state (20 atoms, 36 k-points, further k-points of its own for the field's response, spin-polarised): 89 s on 16 vCPUs (AMD EPYC).", "HSE06 DFPT permittivity and Born charges with their ground state (20 atoms, 48 k-points, further k-points of its own for the field's response, spin-polarised): 37 min on 32 vCPUs (AMD EPYC).", "Together these used 38 vCPU-hours."]}}